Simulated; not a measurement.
{"reaction": "[BMe2Et]2 → 2 BMe2Et", "what": "Splitting the dimer of ethyldimethylborane, in the gas", "ligands": {"Me": "methyl", "Et": "ethyl"}, "about": "Each species is calculated as one uncharged molecule in vacuum, in its lowest form found, whatever its form in a real solid, liquid or vapour. Molecules are chosen to fill series, and some have never been made.", "series": ["Splitting the dimer of MMe2Et, in the gas", "Splitting the dimer of BEtZ2, in the gas", "Splitting the dimer of BMe2Z, in the gas"], "method": {"program": "The DFT code, in Gaussian basis sets, with all electrons and scalar relativity (X2C).", "structures": "Shapes, conformers and spins were searched with the learned potential OrbMol-v2. The lowest few of each spin were then relaxed in PBE0-D3(BJ), which also gave the harmonic vibrations. That used x2c-TZVPPall on C and H, and the energies' basis on other atoms.", "energies": "Single points on those structures, each with a search for lower electronic states, in x2c-TZVPPall (quadruple zeta from K on) with added diffuse functions, and with no counterpoise correction. Open shells are unrestricted, and so is a singlet where that lowers it. Each species has the spin that is lowest in ωB97M-V, which is the main method. ωB97M(2) is a double hybrid.", "CCSD(T)": "On restricted Hartree–Fock orbitals, in x2c-TZVPPall, plus MP2's change on going to x2c-QZVPPall with added diffuse functions. Hf to Hg instead have cc-pwCVTZ-PP and cc-pwCVQZ-PP, with core potentials. The valence is correlated, with any shells just under it, and the rest is frozen. It isn't extrapolated to a complete basis.", "thermal_terms": "An ideal gas at 1 bar, of rigid rotors with PBE0-D3(BJ)'s unscaled harmonic vibrations. The entropy of modes under about 100 cm⁻¹ is damped by Grimme's formula. Only one conformer counts, so entropies and free energies of floppy molecules are rough. All the methods share these terms, and the spin–orbit shift.", "charges_and_bond_orders": "Intrinsic charges and spin populations come from the DFT code's own form of intrinsic atomic orbitals, and bond orders are Wiberg–Mayer indices in similar orbitals.", "spin_orbit_coupling": "Only degenerate radicals' first-order lowering is counted, from their PBE0 orbitals, or for a free atom from the DFT code's built-in PBE atom."}, "check_against_measurements": "This reaction counts as unchecked, as the check had too few cases like it. On 20 measured enthalpies of splitting dimers (halides of Li, Na, K, Al, Ga, In, Sn and Fe, and Al2Me6), ωB97M-V is off by a mean of 5 kJ/mol (3.1%), and passes the marks that were set beforehand.", "check_of_the_search": "Of 139 random reactions that were searched again, with 2.5 times the effort and other random starts, 0 of 263 species and 2 of 32 saddles came out over 4 kJ/mol lower. The largest fall in a barrier was 41 kJ/mol (13%). The reaction enthalpies moved by a mean of 0.1 kJ/mol (0.04%). That leaves out 1 whose repeat hadn't ended.", "products_less_reactants": {"enthalpy_at_298_K_kJ_per_mol": {"ωB97M-V": 11.8, "PBE0-D3(BJ)": 11.2, "r²SCAN-D4": 10.4, "ωB97M(2)": 9.6, "CCSD(T)": 11.4}, "agreement": "The 5 values agree on its sign. They span 2 kJ/mol, or 19% of ωB97M-V's.", "its_parts_kJ_per_mol": {"ωB97M-V electronic energy": 17.2, "spin–orbit shift": 0.0, "PBE0-D3(BJ) zero-point energy": -3.1, "heating to 298 K": -2.3}, "PBE0-D3(BJ)_entropy_at_298_K_J_per_mol_K": 153, "ωB97M-V_Gibbs_energy_at_1_bar_kJ_per_mol": {"298 K": -34, "500 K": -68, "700 K": -102}, "D3(BJ)_dispersion's_part_of_PBE0's_value_kJ_per_mol": 17.4}, "ceilings_on_the_rate": {"method": "A rough ceiling, as no path was searched: the equilibrium constant, times the rate at which the two products would rejoin if every collision of hard spheres 5 Å across did so, and at most kT/h. A barrier to rejoining, a change of spin or the need to line up makes the real rate lower, perhaps by powers of ten. It's the forward rate alone, in the high-pressure limit, so a small molecule at a reactor's pressure can be far slower, and a surface far faster. The rates aren't checked against measurements, and an error of 10 kJ/mol changes one 8-fold at 300 °C. The methods share their entropies, whose error can be tenfold too, and isn't in the spread.", "200 °C": "In every method it's at the cap that kT/h sets, 10^13.0 per s, so the energies don't limit it.", "300 °C": "In every method it's at the cap that kT/h sets, 10^13.1 per s, so the energies don't limit it.", "400 °C": "In every method it's at the cap that kT/h sets, 10^13.1 per s, so the energies don't limit it."}, "species": [{"species": "[BMe2Et]2", "name": "ethyldimethylborane dimer", "formula": "C8H22B2", "spin": "singlet", "starts_relaxed": {"by the learned potential": 64, "by DFT, until clearly higher": 3}, "in_PBE0-D3(BJ)": {"bonds_to_the_centre": [{"ligand": "Me", "count": 4, "distances_Å": {"B–C": 1.567}, "bond_order": 1.03, "relaxed_force_constant_N_per_m": 363, "ligand's_intrinsic_charge_e": -0.13}, {"ligand": "Et", "count": 2, "distances_Å": {"B–C": 1.571}, "bond_order": 1.01, "relaxed_force_constant_N_per_m": 359, "ligand's_intrinsic_charge_e": -0.12}], "angles_degrees": {"C–B–C": [119, 120, 121]}, "distance_between_the_centres_Å": 3.86, "bond_order_between_the_centres": 0.0, "centre's_charge_e": {"intrinsic": 0.39, "Bader": 2.0}, "dipole_moment_D": 0.07, "highest_filled_level_eV": -8.11, "orbital_gap_eV": 7.85, "zero_point_energy_kJ_per_mol": 746.5, "entropy_at_298_K_J_per_mol_K": 558, "strongest_harmonic_infrared_bands_[cm⁻¹,km/mol]": [[1144, 78], [1326, 211], [1339, 172], [3111, 130], [3122, 75]], "atoms_Å": "B 0.000 0.000 0.000; C 0.837 1.275 0.362; H 1.472 1.150 1.242; H 1.434 1.671 -0.461; H 0.115 2.059 0.634; C -0.260 -0.352 -1.506; H -0.497 0.534 -2.103; H 0.684 -0.732 -1.919; H -1.023 -1.114 -1.678; C -0.225 -0.680 2.564; C -0.635 -0.905 1.117; H -0.757 -1.343 3.250; H -0.425 0.346 2.880; H 0.843 -0.857 2.707; H -1.721 -0.759 1.005; H -0.503 -1.957 0.832; B 1.974 -3.267 0.579; C 1.887 -3.735 2.073; H 2.282 -4.757 2.137; H 2.445 -3.119 2.780; H 0.850 -3.813 2.415; C 2.953 -2.108 0.181; H 2.620 -1.182 0.665; H 3.955 -2.286 0.585; H 3.037 -1.914 -0.890; C 0.041 -4.956 -0.123; C 1.133 -3.982 -0.539; H -0.438 -5.428 -0.983; H -0.743 -4.451 0.448; H 0.435 -5.753 0.512; H 0.736 -3.222 -1.223; H 1.886 -4.501 -1.155"}}, {"species": "BMe2Et", "name": "ethyldimethylborane", "formula": "C4H11B", "spin": "singlet", "starts_relaxed": {"by the learned potential": 24, "by DFT, until clearly higher": 2}, "in_PBE0-D3(BJ)": {"bonds_to_the_centre": [{"ligand": "Me", "count": 2, "distances_Å": {"B–C": 1.568}, "bond_order": 1.03, "relaxed_force_constant_N_per_m": 366, "ligand's_intrinsic_charge_e": -0.14}, {"ligand": "Et", "count": 1, "distances_Å": {"B–C": 1.571}, "bond_order": 1.01, "relaxed_force_constant_N_per_m": 361, "ligand's_intrinsic_charge_e": -0.12}], "angles_degrees": {"C–B–C": [119, 120, 121]}, "centre's_charge_e": {"intrinsic": 0.4, "Bader": 2.0}, "dipole_moment_D": 0.05, "highest_filled_level_eV": -8.1, "orbital_gap_eV": 7.88, "zero_point_energy_kJ_per_mol": 371.7, "entropy_at_298_K_J_per_mol_K": 355, "strongest_harmonic_infrared_bands_[cm⁻¹,km/mol]": [[1144, 52], [1325, 111], [1338, 97], [3110, 68], [3123, 54]], "atoms_Å": "B 0.000 0.000 0.000; C 0.756 -0.320 -1.336; H 0.096 -0.249 -2.206; H 1.509 0.465 -1.488; H 1.275 -1.280 -1.359; C -0.986 1.217 0.068; H -0.965 1.873 -0.803; H -0.844 1.816 0.972; H -2.007 0.818 0.154; C -0.402 -0.543 2.577; C 0.231 -0.927 1.247; H -0.203 -1.281 3.356; H -1.487 -0.445 2.489; H -0.023 0.417 2.935; H 1.314 -1.072 1.361; H -0.117 -1.924 0.935"}}], "notes_on_the_results": {"remarks": ["The lowest dimer found is a loose pair, with no bonded bridge."]}, "run_times": ["search over shapes, conformers and spins, with the learned potential OrbMol-v2, 2 runs (16 to 32 atoms): 30 to 459 s each on 4 vCPUs (AMD EPYC).", "PBE0-D3(BJ) relaxations and vibrations, in the DFT code (32 atoms): 145 s on 16 vCPUs (AMD EPYC).", "single points in four functionals, with PBE0's charges and bond orders, in the DFT code (32 atoms): 125 s on 16 vCPUs (AMD EPYC).", "PBE0-D3(BJ) relaxations and vibrations, in the DFT code (16 atoms): 35 s on 4 vCPUs (AMD EPYC).", "single points in four functionals, with PBE0's charges and bond orders, in the DFT code (16 atoms): 38 s on 4 vCPUs (AMD EPYC).", "CCSD(T) in a triple-zeta basis, and MP2 in a quadruple-zeta one, in the DFT code (32 atoms): 39 s on one H100.", "CCSD(T) in a triple-zeta basis, and MP2 in a quadruple-zeta one, in the DFT code (16 atoms): 29 s on 16 vCPUs (AMD EPYC)."]}